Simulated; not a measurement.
{"formula": "Nb6VPd", "space_group": "I4/mmm", "property": "magnetic moments under pressure", "method": {"name": "r²SCAN, from cells of slightly less and more volume with the shape and atoms relaxed, at 0 K", "program": "dft", "known_error": "In our tests of r²SCAN on three strongly magnetic metals, the net moment's fall with pressure was within 12% of the measured one in two of them, but three times too small in YFe₂, and in 29 crystals whose d ln m/d ln V was 1 or more, another meta-GGA found no magnetic order in half, and typically differed by a factor of two in the rest."}, "notes": ["The remaining notes are on the crystal's structure and ground state.", "r²SCAN can give a metal moments that are too large, or that the real one lacks, and can choose the wrong order."], "structure": {"cell": {"a": 4.624, "c": 12.833}, "sites": [["Nb", "4e", 0, 0, 0.2447], ["Nb", "8g", 0, 0.5, 0.124], ["V", "2a", 0, 0, 0], ["Pd", "2b", 0, 0, 0.5]], "relaxed_in": "r²SCAN", "starting_structure": "a calculated one from the Alexandria database"}, "values": {"log_moment_slope_with_log_volume": 7.93, "hydrostatic_bulk_modulus_GPa": 171}, "ground_state": {"method": "r²SCAN", "program": "dft", "energy_above_hull_meV_per_atom": 76, "magnetic_order": "antiferromagnetic"}, "notes_on_the_results": {"notes": ["With 2% less and more volume (steps of 0.02 in ln V), and the shape and atoms relaxed, in the same magnetic order, the pressure changes by +3.55 and −3.29 GPa, which is a bulk modulus of 171 GPa. Each 1% of volume changes a by 0.36% and c by 0.28%.", "The integral of the spin density's size, which is 0.19 μB per atom, changes by −16.83% when squeezed and by +14.88% when stretched, so d ln m/d ln V is 7.93."]}, "run_times": {"this_property": ["r²SCAN relaxation in a fixed cell, 8 runs (16 atoms, 320 k-points, spin-polarised): from 30 s (2 steps) to 1.8 min (3 steps) on 16 vCPUs, summing to 8.3 min."]}}